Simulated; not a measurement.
{"formula": "GaAl3O6", "space_group": "R-3", "property": "point defect", "of": {"defect": "Cl on O's site", "site": ["O", "18f", 0.0011, 0.3114, 0.1259]}, "method": {"name": "HSE06 supercell at one k-point, with the atoms held where r²SCAN left them after a search in PBEsol, and corrected for its size", "program": "VASP 6.6.1, with our DFT code for the band gap and the permittivities, and pydefect 0.10.1 for the correction", "known_error": "Twenty donors' levels were 0.13 eV from measured ones on average, but the eight deeper than 0.1 eV were 0.3 off and the worst 1.2."}, "notes": ["Charges from +1 to −1 were calculated, in a supercell of 80 atoms whose images lie 9.6 Å apart. There, at one mean-value k-point, away from Γ, VASP relaxed eleven defect structures with PBEsol, and then, with r²SCAN, the best at each charge that the defect held. A relaxation stops, often at its first step in the second functional, once it is predicted to gain under 4 meV more in the first or 8 meV in the second, and that gain is counted. One that runs out of steps may have up to 50 meV left. The size correction (after Kumagai and Oba) uses a static permittivity of 10.0 to 12.8 by axis. Of two sites it is on the one that is lowest at a charge of +1, by 0.35 eV in PBEsol. Its other charges were started only there, and on another site its levels may differ.", "Only the nearest neighbours are listed, so longer bonds may be left out.", "The remaining notes are on the crystal's structure and ground state.", "The gap in r²SCAN is typically 20 to 30% too narrow, by our tests."], "caution": "Some of these results are doubtful; see the notes after them.", "structure": {"cell": {"a": 4.816, "c": 26.233}, "sites": [["Ga", "6c", 0, 0, 0.0722], ["Al", "6c", 0, 0, 0.1751], ["Al", "6c", 0, 0, 0.3246], ["Al", "6c", 0, 0, 0.4272], ["O", "18f", 0.0011, 0.3114, 0.1259], ["O", "18f", 0.0115, 0.7051, 0.3746]], "relaxed_in": "r²SCAN", "starting_structure": "an ordered model of a disordered alloy, made by putting other elements into a structure from the Materials Project or the Crystallography Open Database and relaxing it with the learned potential PET-OMat"}, "values": {"host_band_gap_eV": 6.88, "stable_charges": null, "transition_levels": [{"charges": "+1/-1", "above_valence_band_eV": null, "below_conduction_band_eV": null}]}, "ground_state": {"method": "r²SCAN", "program": "our DFT code", "energy_above_hull_meV_per_atom": 13, "magnetic_order": "none"}, "notes_on_the_results": {"notes": ["VASP then ran HSE06 on three of the defect's structures and on the perfect cell, with the atoms held. Those are the states that were stable in r²SCAN or might become so, and the hybrid hasn't tested any other charge. The valence-band top is the perfect cell's highest level, moved by r²SCAN's step from its k-point to the true top, and the gap of 6.9 eV is HSE06's by our DFT code.", "As the Fermi level rises through the gap, the defect's charge seems to go from +1 to −1. (+1/−1) isn't settled: at a charge of 0, the study in r²SCAN, with self-interaction taken out, traps its electron, and the hybrid binds it less than that study does, and by under 0.6 eV if at all, on a structure from that study. Whatever that state's energy, the charges +1 and −1 cross 6.15 eV above the valence-band top and 0.73 eV below the conduction-band bottom, so the donor level is at least that deep. The charge of −1 may not be stable at all, since the state at a charge of 0 may lie lower.", "Counting from the valence-band top, the study from r²SCAN's energies, in the same gap, has (+1/0) at 5.84 eV; (0/−1) unsettled at 6.52 eV. That study's energy at a charge of 0 isn't plain r²SCAN's, whose self-interaction tends to spread a carrier. The trapped electron's energy is taken from its orbital, as calculated in the same structure without that carrier.", "At a charge of +1, it has 3 Al at 2.14 to 2.27 Å and 1 Ga at 2.30 Å, where O had 3 Al at 1.86 to 1.98 Å and 1 Ga at 2.06 Å. At a charge of −1, it has 3 Al at 2.14 to 2.22 Å, where O had 3 Al at 1.86 to 1.98 Å and 1 Ga at 2.06 Å, and one Ga atom has moved 1.2 Å away from the defect's site.", "With self-interaction taken out, the study in r²SCAN traps an electron 1.04 eV from the conduction-band bottom, at a charge of 0. Methods can differ by half an eV or more on such a carrier, even on one structure.", "These further numbers aren't settled. A state at a charge of 0 isn't counted, since a carrier is bound less than in r²SCAN with its self-interaction taken out. If it is counted, then by HSE06's own states, at +1, 0 and −1, the metastable (+1/0) lies 0.25 eV below the conduction-band bottom.", "HSE06 often makes so wide a gap too narrow, by a few tenths of an eV or, in the widest, by over 2 eV, so levels may lie further from one edge or both than is given, and one just inside the true gap may be missed."]}, "run_times": {"this_property": ["Our DFT code, r²SCAN single point (20 atoms, 50 k-points): 4 s on 4 vCPUs (AMD EPYC 9R45).", "Our DFT code, HSE06 single point with band energies (20 atoms, 32 k-points, bands at 1 k-point): 32 s on 16 vCPUs (AMD EPYC).", "Our DFT code, r²SCAN single point with band energies (20 atoms, 108 k-points, bands at 4 k-points): 10 s on 4 vCPUs (AMD EPYC).", "Our DFT code, r²SCAN DFPT Γ-point phonons, permittivity and Born charges with their ground state (20 atoms, 50 k-points, 50-point k-mesh for the density and further k-points of its own for the field's response): 23 s on 16 vCPUs (AMD EPYC).", "pydefect, finite-size charge corrections, 15 runs: 2 to 3 s each on 4 vCPUs, summing to 32 s.", "Its runs, timed or not, include those on the perfect crystal, and the semilocal search for the defect's structures."]}}